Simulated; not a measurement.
{"formula": "Zr4CoPd", "space_group": "P4/mcc", "property": "Bader charges", "method": {"name": "r²SCAN, with Bader's analysis of the density", "program": "our DFT code", "known_error": "In our tests on over 100 crystals, our DFT code's and VASP's mean charges of an element differed by 0.01 e in the median, and by about 0.3 e at most, in perchlorates, where our DFT code's match a calculation with all the electrons."}, "notes": ["A Bader charge is not an oxidation state: in a salt it's usually smaller, and in an alloy it also counts how the atoms share the space.", "Our own script averages the atoms' charges, and gives any maximum of the density on a bond between two like atoms of a non-metal or metalloid to those atoms.", "Electrons between the atoms, as in an electride, count as an atom's unless the density has a maximum there.", "The remaining notes are on the crystal's structure and ground state.", "r²SCAN puts the magnetic metals Cr, Fe and Co too low in energy beside many of their compounds, so one that has been made can seem unstable, most of all where that element is among its competing phases."], "values": {"mean_charges_e": {"Zr": 0.84, "Co": -1.85, "Pd": -1.52}, "mean_basin_volumes_Å3": {"Zr": 18.4, "Co": 19.3, "Pd": 22.4}}, "structure": {"cell": {"a": 6.5, "c": 5.456}, "sites": [["Zr", "8m", 0.1524, 0.3229, 0], ["Co", "2a", 0, 0, 0.25], ["Pd", "2c", 0.5, 0.5, 0.25]], "relaxed_in": "r²SCAN", "starting_structure": "a calculated one from the Alexandria database"}, "ground_state": {"method": "r²SCAN", "program": "our DFT code", "energy_above_hull_meV_per_atom": 19, "magnetic_order": "none"}, "run_times": {"this_property": ["Our DFT code, r²SCAN single point with Bader charges (12 atoms, 384 k-points): 43 s on 4 vCPUs (AMD EPYC)."]}}